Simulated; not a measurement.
{"formula": "(NH4)2Mo4O13", "space_group": "P-1", "property": "effective masses", "method": {"name": "r²SCAN+rVV10 without spin–orbit coupling or phonons, as the bare bands' conductivity masses, averaged over each edge's carriers at 300 K", "program": "The DFT code and BoltzTraP2 26.3.1"}, "notes": ["A carrier's mass is the harmonic mean over directions.", "The distance to the next band is the least at one k-point, among the states within 0.1 eV of the edge.", "A density-of-states mass gives the effective density of states at 300 K, and can lie under the conductivity mass where a band isn't parabolic.", "Values are capped at 50 mₑ. A heavier mass is only rough, and the interpolation's noise can make it far too light.", "Coordinates of k are in the reciprocal axes of the conventional cell.", "The remaining notes are on the crystal's structure and ground state.", "In a wide-gap oxide of Ti, V, Nb, Ta, Mo or W, the gap in r²SCAN+rVV10 is typically 0 to 15% below the measured edge of absorption, by our tests."], "caution": "Some of these results are doubtful; see the notes after them.", "values": {"electron_mass_mₑ": 13, "electron_masses_by_direction_mₑ": {"at 10° from b": 6.3, "at 21° from [011]": 19, "at 3° from the normal to the bc plane": "over 50"}, "electron_density_of_states_mass_mₑ": 11, "effective_density_of_conduction_states_at_300_K_per_cm3": 9.6e+20, "conduction_bottom_at": "near k = (−0.14, 0.29, 0.36)", "distance_to_the_next_conduction_band_eV": 0.02, "hole_mass_mₑ": 24, "hole_masses_by_direction_mₑ": {"at 10° from c": 15, "at 5° from [1−10]": 26, "at 25° from [111]": 49}, "hole_density_of_states_mass_mₑ": 14, "effective_density_of_valence_states_at_300_K_per_cm3": 1.2e+21, "valence_top_at": "Γ", "distance_to_the_next_valence_band_eV": 0.0}, "structure": {"cell": {"a": 8.222, "b": 8.239, "c": 10.104, "alpha": 104.18, "beta": 105.66, "gamma": 109.33}, "sites": [["N", "2i", 0.1268, 0.0743, 0.3178], ["N", "2i", 0.1825, 0.6439, 0.4206], ["H", "2i", 0.0522, 0.1392, 0.2723], ["H", "2i", 0.1125, 0.0756, 0.4152], ["H", "2i", 0.0797, 0.9409, 0.2475], ["H", "2i", 0.0861, 0.6116, 0.3182], ["H", "2i", 0.1485, 0.5327, 0.4531], ["H", "2i", 0.1824, 0.7557, 0.4934], ["H", "2i", 0.265, 0.146, 0.3361], ["H", "2i", 0.3125, 0.675, 0.4155], ["Mo", "2i", 0.2716, 0.4587, 0.9633], ["Mo", "2i", 0.2732, 0.854, 0.9504], ["Mo", "2i", 0.4188, 0.5071, 0.7047], ["Mo", "2i", 0.4404, 0.1181, 0.7236], ["O", "2i", 0.044, 0.3356, 0.8422], ["O", "2i", 0.0761, 0.7301, 0.7912], ["O", "2i", 0.1922, 0.3853, 0.5758], ["O", "2i", 0.2084, 0.9875, 0.6093], ["O", "2i", 0.2126, 0.9961, 0.0578], ["O", "2i", 0.2795, 0.6962, 0.07], ["O", "2i", 0.2928, 0.3801, 0.1088], ["O", "2i", 0.3738, 0.6422, 0.8589], ["O", "2i", 0.3978, 0.3494, 0.8662], ["O", "2i", 0.4294, 0.0192, 0.8825], ["O", "2i", 0.4434, 0.9891, 0.3497], ["O", "2i", 0.4774, 0.3382, 0.3651], ["O", "2i", 0.4968, 0.6854, 0.3462]], "relaxed_in": "r²SCAN+rVV10", "starting_structure": "a measured one from the Crystallography Open Database"}, "ground_state": {"method": "r²SCAN+rVV10", "program": "dft", "energy_above_hull_meV_per_atom": 0, "magnetic_order": "none"}, "notes_on_the_results": {"notes": ["Electrons, whose edge lies at a point near k = (−0.14, 0.29, 0.36): 6.29 mₑ at 10° from b, 18.6 at 21° from [011] and 88 at 3° from the normal to the bc plane, with a harmonic mean of 13.4. Their density-of-states mass, with all bands and valleys, is 11.4 mₑ. At the edge's own wavevector, the next band lies 0.21 eV higher. Among the states within 0.1 eV of the edge, that vertical distance falls to about 0.02 eV.", "A check of the slopes at some points suggests that the interpolation makes the holes about 8% too heavy."], "on_the_method": {"known_error": "We have no test on bands as narrow as its electrons' and holes', whose masses depend strongly on the functional, and whose real carriers often hop as small polarons."}}, "run_times": {"this_property": ["r²SCAN+rVV10 single point with band energies, 6 runs (54 atoms, 18 k-points): from 12 s (bands at 1 k-point) to 81 s (bands at 320 k-points) on 16 vCPUs (AMD EPYC), summing to 5.0 min.", "BoltzTraP2, band interpolation and Boltzmann transport (54 atoms, 17 bands, 572 irreducible k-points): 15 s on 4 vCPUs (Intel Xeon).", "Together these used 81 vCPU-minutes."]}}